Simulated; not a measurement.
{"formula": "ScZn3", "space_group": "Cmcm", "property": "Bader charges", "method": {"name": "r²SCAN, with Bader's analysis of the density", "program": "our DFT code", "known_error": "In our tests on over 100 crystals, our DFT code's and VASP's mean charges of an element differed by 0.01 e in the median, and by about 0.3 e at most, in perchlorates, where our DFT code's match a calculation with all the electrons."}, "notes": ["Sites are numbered by element in the order of the structure's list, and are given only where an element's atoms differ by 0.05 e or more.", "A Bader charge is not an oxidation state: in a salt it's usually smaller, and in an alloy it also counts how the atoms share the space.", "Our own script averages the atoms' charges, and gives any maximum of the density on a bond between two like atoms of a non-metal or metalloid to those atoms.", "Electrons between the atoms, as in an electride, count as an atom's unless the density has a maximum there."], "caution": "The crystal's structure or ground state is in some doubt; see the notes after the results.", "structure": {"cell": {"a": 6.256, "b": 9.678, "c": 4.269}, "sites": [["Sc", "4c", 0, 0.1398, 0.25], ["Zn", "4c", 0, 0.6705, 0.25], ["Zn", "8g", 0.2105, 0.4095, 0.25]], "relaxed_in": "r²SCAN", "starting_structure": "a calculated one from the Open Quantum Materials Database"}, "values": {"mean_charges_e": {"Sc": 1.48, "Zn": -0.49}, "charges_of_unlike_sites_e": {"Zn1": -0.38, "Zn2": -0.55}, "mean_basin_volumes_Å3": {"Sc": 11.6, "Zn": 17.7}}, "ground_state": {"method": "r²SCAN", "program": "our DFT code", "energy_above_hull_meV_per_atom": 28, "magnetic_order": "none"}, "notes_on_the_results": {"notes": ["The remaining notes are on the crystal's structure and ground state.", "The crystal lies 28 meV per atom above another structure of this formula, one built by analogy with a form of LuZn₃, in space group Pnma."]}, "run_times": {"this_property": ["Our DFT code, r²SCAN single point with Bader charges (8 atoms, 672 k-points): 29 s on 4 vCPUs (AMD EPYC)."]}}